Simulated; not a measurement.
{"formula": "CdZn2Cl6", "space_group": "C2/c", "property": "effective masses", "method": {"name": "r²SCAN+rVV10 without spin–orbit coupling or phonons, as the bare bands' conductivity masses, averaged over each edge's carriers at 300 K", "program": "The DFT code and BoltzTraP2 26.3.1", "known_error": "We have no test on bands as narrow as its holes', whose masses depend strongly on the functional, and whose real carriers often hop as small polarons, while in our tests the electrons' masses of 12 semiconductors were 8% off HSE06's."}, "notes": ["A carrier's mass is the harmonic mean over directions.", "The distance to the next band is the least at one k-point, among the states within 0.1 eV of the edge.", "Coordinates of k are in the reciprocal axes of the conventional cell.", "The remaining notes are on the crystal's structure and ground state.", "The gap of a halide in r²SCAN+rVV10 is typically 25 to 35% too narrow, by our tests."], "structure": {"cell": {"a": 12.921, "b": 10.903, "c": 7.086, "beta": 109.69}, "sites": [["Cd", "4e", 0, 0.0896, 0.25], ["Zn", "8f", 0.2566, 0.0311, 0.2315], ["Cl", "8f", 0.1078, 0.1012, 0.6521], ["Cl", "8f", 0.1318, 0.497, 0.9481], ["Cl", "8f", 0.1597, 0.2072, 0.2027]], "relaxed_in": "r²SCAN+rVV10", "starting_structure": "a calculated one from the Alexandria database"}, "values": {"electron_mass_mₑ": 0.49, "electron_masses_by_direction_mₑ": {"at 9° from a": 0.42, "at 9° from the normal to the ab plane": 0.5, "along b": 0.57}, "electron_density_of_states_mass_mₑ": 0.48, "effective_density_of_conduction_states_at_300_K_per_cm3": 8.4e+18, "conduction_bottom_at": "Γ", "distance_to_the_next_conduction_band_eV": 0.91, "hole_mass_mₑ": 4.1, "hole_masses_by_direction_mₑ": {"along b": 2.8, "at 14° from c": 3.5, "at 14° from the normal to the bc plane": 13}, "hole_density_of_states_mass_mₑ": 5.9, "effective_density_of_valence_states_at_300_K_per_cm3": 3.6e+20, "valence_top_at": "zone-boundary point k = (1, 0, 0)", "distance_to_the_next_valence_band_eV": 0.0}, "ground_state": {"method": "r²SCAN+rVV10", "program": "dft", "energy_above_hull_meV_per_atom": 42, "magnetic_order": "none"}, "run_times": {"this_property": ["r²SCAN+rVV10 single point with band energies, 5 runs (18 atoms, 24 k-points): from 13 s (bands at 39 k-points) to 59 s (bands at 269 k-points) on 16 vCPUs (Intel Xeon), summing to 3.4 min.", "r²SCAN+rVV10 single point with band energies (18 atoms, 24 k-points, bands at 5 k-points): 18 s on 4 vCPUs (Intel Xeon).", "BoltzTraP2, band interpolation and Boltzmann transport (18 atoms, 10 bands, 546 irreducible k-points): 15 s on 4 vCPUs (Intel Xeon).", "Together these used 57 vCPU-minutes."]}}